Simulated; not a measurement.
{"formula": "NiPt", "space_group": "Pmmn", "property": "plasma frequency and Fermi velocity", "method": {"name": "r²SCAN", "program": "The DFT code and BoltzTraP2 26.3.1", "known_error": "In our tests on 28 metals, its plasma frequencies missed the measured ones by 13% in the median and were mostly too high, most of all in the magnets Fe and FeSn, at 1.7 and 2.6 times the measured."}, "notes": ["BoltzTraP2 interpolated the bands from 1558 irreducible k-points. The sums over the Fermi surface are at 300 K, without spin–orbit coupling. The plasma frequency is Drude's, unscreened. All electrons are taken to have one mean free path λ, which isn't calculated. Correlations that make electrons heavier are left out.", "These are the figures of the magnetic order that is given, and can change much with that order.", "The remaining notes are on the crystal's structure and ground state.", "r²SCAN can give a metal moments that are too large, or that the real one lacks, and can choose the wrong order."], "caution": "The crystal's structure or ground state is in some doubt; see the notes after the results.", "structure": {"origin_choice": 2, "cell": {"a": 2.694, "b": 3.711, "c": 5.286}, "sites": [["Ni", "2a", 0.25, 0.25, 0.1226], ["Pt", "2a", 0.25, 0.25, 0.645]], "relaxed_in": "r²SCAN", "starting_structure": "a calculated one from the Alexandria database"}, "values": {"plasma_frequency_eV": 6.55, "rms_fermi_velocity_1e5_m_per_s": 4.44, "resistivity_times_mean_free_path_1e-16_ohm_m2": 6.39, "lowest_plasma_frequency_eV": 6.26, "highest_plasma_frequency_eV": 6.91, "resistivity_times_mean_free_path_along_best_axis_1e-16_ohm_m2": 6.06, "resistivity_times_mean_free_path_along_worst_axis_1e-16_ohm_m2": 6.92, "spin_polarisation_of_current_percent": 16}, "ground_state": {"method": "r²SCAN", "program": "dft", "energy_above_hull_meV_per_atom": 60, "magnetic_order": "ferromagnetic"}, "notes_on_the_results": {"notes": ["The plasma frequency is 6.91 eV along a, 6.46 along c and 6.26 along b, with a root mean square of 6.55.", "The resistivity times λ is 6.06 × 10⁻¹⁶ Ω m² along a, 6.25 along c and 6.92 along b, with a harmonic mean of 6.39.", "The mean plasma frequency is 4.99 eV for the majority spin and 4.24 eV for the minority spin, which add in squares. In these sums the two spins have 0.14 and 0.95 states per eV and atom, with root-mean-square velocities of 9.34 and 3.09 × 10⁵ m/s. With one relaxation time, the current's spin polarisation is 16%, in favour of the majority spin.", "The remaining notes are on the crystal's structure and ground state.", "The crystal lies 60 meV per atom above another structure of this formula, one from the Materials Project in space group P4/mmm."]}, "run_times": {"this_property": ["r²SCAN single point with band energies, 6 runs (4 atoms, 4,180 k-points, spin-polarised): from 19 s to 29 s (both of those: bands at 320 k-points) on 16 vCPUs (AMD EPYC), summing to 2.2 min.", "BoltzTraP2, band interpolation and Boltzmann transport, 3 runs (4 atoms): from 33 s (16 bands, 230 irreducible k-points) to 37 s (17 bands, 1,558 irreducible k-points) on 4 vCPUs (AMD EPYC), summing to 1.8 min.", "Together these used 43 vCPU-minutes."]}}